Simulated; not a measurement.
{"material": "Fm-3m Ir₂P(100) on P4/mmm CoPt(001)", "family": "joints between two conductors", "design": {"substrate": "CoPt", "film": "Ir2P", "fit": 1}, "method": "One abrupt interface between two stoichiometric slabs in vacuum, at 0 K, with the film strained to the substrate. Indices are on the axes of each space group's standard setting. Each crystal was relaxed beforehand in r²SCAN+rVV10 in VASP. The learned potential PET-MAD ranked its faces and endings, and with D3 chose the arrangement, and but for magnetic metals and some other magnets set the film's thinning and inner displacements and each slab's far face, which DFT holds as they are. r²SCAN+rVV10 in our DFT code (PAW, 480 eV, dipole correction) relaxed up to 6 Å on each side of the interface, and the same atoms of each slab alone, for up to three pairs of endings. The values are those of the pair with the highest work of separation less the cost of its two cuts, which is the potential's less what the bare slabs gain in DFT.", "check_against_measurements": {"summary": "The works were compared with published values for 30 pairs. The 6 pairs of solid elements, whose values rest on estimated surface energies, were 0.27 J/m² off (root mean square), but the 24 of a metal on a carbide, nitride or boride, mostly measured as liquid drops and then raised by 28% (the median by which the solid metals' calculated surface energies exceed their liquids' measured surface tensions), were 1.3 J/m² too high on average, and their differences hardly beat predicting none (1.15 against 1.26 J/m²). The work functions of 41 faces, nearly all of elements, were 0.31 eV off, and 0.11 eV too low on average. Works between other compounds, and the distance, are unchecked. About a fifth of the library was added after this comparison: most of its magnets, ordered alloys and semimetals, every crystal of over 24 atoms, and those with Pr, Nd or a noble gas.", "properties": {"work of separation": {"bar": "missed, with an error in a change of 1.18 J/m², against a bar of 0.45 and 1.44 for predicting no change", "least_change_taken_as_resolved": "1.45 J/m²"}, "contact potential": {"bar": "missed, with an error in a change of 0.41 eV, against a bar of 0.30 and 0.82 for predicting no change", "least_change_taken_as_resolved": "0.45 eV"}}}, "warnings": ["Nothing tests how far the two crystals would react in time, or whether this interface could be grown. Other faces, endings or oxygen contents can give very different values."], "substrate": {"formula": "CoPt", "space_group": "P4/mmm", "lattice_lengths_A": [2.672, 2.672, 3.711], "face": "(001)", "cells_in_the_ending": 1, "outer_planes_before_relaxing": "Co, Pt at 1.9 Å", "on_the_relaxed_bare_face": "each element's outermost atom lies at a depth of 0.0 Å for Co and 1.8 Å for Pt", "bare_work_function_eV": 4.5}, "film": {"formula": "Ir2P", "space_group": "Fm-3m", "lattice_lengths_A": [5.531, 5.531, 5.531], "face": "(100)", "cells_in_the_ending": 1, "outer_planes_before_relaxing": "Ir₂, P at 1.4 Å, Ir₂ at 2.8 Å", "on_the_relaxed_bare_face": "each element's outermost atom lies at a depth of 0.0 Å for Ir and 1.4 Å for P", "note": "The lattice lengths are the unstrained crystal's, and the bare levels the strained film's.", "bare_work_function_eV": 5.2}, "fit": "1 cell of Ir₂P(100) on 2 of CoPt(001), with [01-1] along [110], in 14.3 Å² and 31 atoms; the film is strained by −3.4% and −3.4% in the plane and +1.1% along its normal", "values": {"work_of_separation_J_per_m2": 6.18, "shortest_distance_across_A": 2.56, "contact_potential_eV": 0.7}, "standard_errors": {}, "definitions": {"work_of_separation_J_per_m2": "The energy to part the interface into two relaxed slabs, with the film still strained.", "shortest_distance_across_A": "The shortest distance between an atom of the substrate and one of the film.", "contact_potential_eV": "The film's work function less the substrate's, on the bare faces that join."}, "search": ["the learned potential PET-MAD, with D3's dispersion, relaxed 32 placings of 4 pairs of endings, and has a work of separation of 6.57 J/m² for this one", "CoPt ends, before relaxing and in one cell of its face, in Co, Pt at 1.9 Å", "Ir₂P ends, before relaxing and in one cell of its face, in Ir₂, P at 1.4 Å, Ir₂ at 2.8 Å", "the potential has no spin, and was given Ni in place of Co", "in the search, ferromagnetic CoPt kept its bulk's structure throughout"], "other_endings": ["in the same DFT with CoPt ending in Pt, Co at 1.9 Å, which ranks 1.22 J/m² behind: contact potential −0.04 eV and work of separation 4.88 J/m², with a bare work function of 5.23 eV for CoPt and Ir–Pt nearest across (its joined cell's furthest atom, of Pt, moved 0.04 Å)"], "bonding": "shortest distance across 2.56 Å (Ir–Co, the film's atom first); contacts within 1.17 times their covalent radii and 0.7 Å of both atoms' shortest: Ir–Co 56.0 per nm² at 2.56–2.60 Å", "structure": {"cell_A": [[2.672, 2.672, 0.0], [-2.672, 2.672, 0.0], [0.0, 0.0, 40.32]], "symbols": "Pt Co Pt Co Pt Co Pt Co Pt Co Pt Co Pt Co Pt Co P Ir Ir P Ir Ir P Ir Ir P Ir Ir P Ir Ir", "substrate_atoms": 16, "positions_from_the_learned_potential_A": [[1.34, 1.34, 6.54], [0.0, 0.0, 8.4], [1.34, 1.34, 10.26], [0.0, 0.0, 12.11], [1.34, 1.34, 13.97], [0.0, 0.0, 15.82], [1.34, 1.34, 17.68], [0.0, 0.0, 19.53], [-1.34, 1.34, 6.54], [0.0, 2.67, 8.4], [-1.34, 1.34, 10.26], [0.0, 2.67, 12.11], [-1.34, 1.34, 13.97], [0.0, 2.67, 15.82], [-1.34, 1.34, 17.68], [0.0, 2.67, 19.53], [-0.0, 0.0, 33.78], [-1.34, 1.34, 32.44], [1.34, 1.34, 32.44], [0.0, 2.68, 31.05], [1.34, 1.34, 29.63], [-1.34, 1.34, 29.63], [0.0, 0.01, 28.25], [-1.34, 1.34, 26.85], [1.34, 1.34, 26.85], [0.0, 2.68, 25.46], [1.34, 1.34, 24.08], [-1.34, 1.34, 24.08], [0.0, 0.01, 22.68], [-1.33, 1.34, 21.28], [1.34, 1.34, 21.28]], "relaxed_positions_A": [[1.34, 1.34, 6.54], [0.0, 0.0, 8.4], [1.34, 1.34, 10.26], [0.0, 0.0, 12.11], [1.34, 1.34, 13.97], [0.0, 0.0, 15.81], [1.34, 1.34, 17.64], [0.0, 0.0, 19.48], [-1.34, 1.34, 6.54], [0.0, 2.67, 8.4], [-1.34, 1.34, 10.26], [0.0, 2.67, 12.11], [-1.34, 1.34, 13.97], [0.0, 2.67, 15.82], [-1.34, 1.34, 17.64], [0.0, 2.67, 19.53], [0.0, 0.0, 33.81], [-1.34, 1.34, 32.47], [1.34, 1.34, 32.47], [0.0, 2.67, 31.09], [1.34, 1.34, 29.66], [-1.34, 1.34, 29.66], [0.0, 0.0, 28.28], [-1.34, 1.34, 26.88], [1.34, 1.34, 26.88], [0.0, 2.68, 25.48], [1.34, 1.34, 24.08], [-1.34, 1.34, 24.08], [0.0, 0.0, 22.71], [-1.34, 1.34, 21.26], [1.34, 1.34, 21.26]], "largest_force_eV_per_A": 0.015}, "run_times": ["structure search with the learned potential PET-MAD and D3 (31 atoms): 78 s on 16 vCPUs (AMD EPYC).", "r²SCAN+rVV10 relaxation of a slab in our DFT code, 5 runs (15 to 31 atoms): 35 to 333 s each on 16 vCPUs (AMD EPYC, Intel Xeon).", "r²SCAN+rVV10 single point of a slab in our DFT code, 5 runs (15 to 31 atoms): 20 to 831 s each on 16 vCPUs (AMD EPYC, Intel Xeon)."]}